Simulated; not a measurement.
{"formula": "Ca2NiSi", "space_group": "R3m", "property": "plasma frequency and Fermi velocity", "method": {"name": "r²SCAN+rVV10", "program": "The DFT code and BoltzTraP2 26.3.1", "known_error": "In our tests on 28 metals, its plasma frequencies missed the measured ones by 13% in the median and were mostly too high, most of all in the magnets Fe and FeSn, at 1.7 and 2.6 times the measured."}, "notes": ["BoltzTraP2 interpolated the bands from 540 irreducible k-points. The sums over the Fermi surface are at 300 K, without spin–orbit coupling. The plasma frequency is Drude's, unscreened. All electrons are taken to have one mean free path λ, which isn't calculated. Correlations that make electrons heavier are left out."], "values": {"plasma_frequency_eV": 3.73, "rms_fermi_velocity_1e5_m_per_s": 4.79, "resistivity_times_mean_free_path_1e-16_ohm_m2": 19.2, "lowest_plasma_frequency_eV": 2.22, "highest_plasma_frequency_eV": 4.29, "resistivity_times_mean_free_path_along_best_axis_1e-16_ohm_m2": 15.4, "resistivity_times_mean_free_path_along_worst_axis_1e-16_ohm_m2": 37.7}, "structure": {"cell": {"a": 3.99, "c": 22.659}, "sites": [["Ca", "3a", 0, 0, 0], ["Ca", "3a", 0, 0, 0.1709], ["Ni", "3a", 0, 0, 0.4185], ["Si", "3a", 0, 0, 0.7522]], "relaxed_in": "r²SCAN+rVV10", "starting_structure": "a calculated one from the Alexandria database"}, "ground_state": {"method": "r²SCAN+rVV10", "program": "dft", "energy_above_hull_meV_per_atom": 29, "magnetic_order": "none"}, "notes_on_the_results": {"notes": ["The plasma frequency is 4.29 eV in the ab plane and 2.22 along c, with a root mean square of 3.73. On their own k-mesh, these sums have 0.60 states per eV and atom at the Fermi level.", "The resistivity times λ is 15.4 × 10⁻¹⁶ Ω m² in the ab plane and 37.7 along c, with a harmonic mean of 19.2."]}, "run_times": {"this_property": ["r²SCAN+rVV10 single point with band energies, 2 runs (4 atoms, 500 k-points): 14 s (bands at 264 k-points) and 16 s (bands at 80 k-points) on 4 vCPUs (AMD EPYC).", "r²SCAN+rVV10 single point with band energies, 3 runs (4 atoms, 500 k-points): from 10 s to 10 s (both of those: bands at 320 k-points) on 16 vCPUs (AMD EPYC), summing to 30 s.", "BoltzTraP2, band interpolation and Boltzmann transport, 3 runs (4 atoms, 4 bands): from 5 s (80 irreducible k-points) to 5 s (540 irreducible k-points) on 4 vCPUs (AMD EPYC), summing to 15 s.", "Together these used 11 vCPU-minutes."]}}